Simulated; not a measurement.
{"formula": "SrPdSbO6", "space_group": "P312", "property": "electric field gradients and quadrupole couplings", "method": {"name": "r²SCAN", "program": "dft", "known_error": "In our tests on 74 crystals, none a known magnet or with a U, 83 quadrupole couplings lay typically 10% from the measured ones, but small ones can be far off, and in four salts with nearly degenerate d orbitals Fe's Mössbauer splittings were mostly 1.6 to 3 times too large."}, "notes": ["The gradients are for atoms at rest. Vzz is the tensor's principal value of largest size. A coupling is the size of eQVzz/h, for the isotope's tabulated quadrupole moment Q (Stone, IAEA, INDC(NDS)-0833, 2021).", "Spin–orbit coupling is left out, which can move the gradients at and beside Sb. In our tests it moved some heavy elements' by next to nothing, and Bi's in Bi₂Se₃ by over half.", "The gradients are those of the magnetic state, whose order, uneven filling of the orbitals or slight distortion can give a site a gradient or an asymmetry that the structure's symmetry forbids. Where it makes a site's atoms differ, the largest is given. An NQR line leaves out the hyperfine field of that order, which would split it.", "The remaining notes are on the crystal's structure and ground state.", "Without a U, r²SCAN can turn an insulating oxide or halide with moments into a metal.", "r²SCAN can give a metal moments that are too large, or that the real one lacks, and can choose the wrong order."], "caution": "Some of these results are doubtful; see the notes after them.", "values": {"sites": {"Sr": {"Vzz_1e21_V_per_m2": -5.83, "asymmetry": 0.0, "isotope": "87Sr", "quadrupole_coupling_size_MHz": 43.0, "highest_NQR_line_MHz": 7.17}, "Pd": {"Vzz_1e21_V_per_m2": null}, "Sb": {"Vzz_1e21_V_per_m2": 5.29, "asymmetry": 0.0, "Vzz_axis": "along c", "isotope": "121Sb", "quadrupole_coupling_size_MHz": 69.4, "highest_NQR_line_MHz": 20.8}, "O": {"Vzz_1e21_V_per_m2": 9.33, "asymmetry": 0.86, "isotope": "17O", "quadrupole_coupling_size_MHz": 5.77, "highest_NQR_line_MHz": 1.56}}}, "structure": {"cell": {"a": 5.23, "c": 5.416}, "sites": [["Sr", "1a", 0, 0, 0], ["Pd", "1d", "1/3", "2/3", 0.5], ["Sb", "1f", "2/3", "1/3", 0.5], ["O", "6l", 0.0021, 0.3729, 0.7029]], "relaxed_in": "r²SCAN", "starting_structure": "a calculated one from the Alexandria database"}, "ground_state": {"method": "r²SCAN", "program": "dft", "energy_above_hull_meV_per_atom": 94, "magnetic_order": "ferromagnetic"}, "notes_on_the_results": {"notes": ["In 10²¹ V/m², Vzz comes out as −2.56 (asymmetry 0.00) at Pd. That isn't given as a value, since it's what is left of large parts that cancel, on which our codes have disagreed.", "By Löwdin's projections, Sb's p orbital along the axis of Vzz holds 0.56 electrons, and the two across it 0.60 each on average. These counts move charge from anions to cations, so they compare only between sites with like neighbours, and to about 0.03 electron. In our tests an imbalance of under 0.2 electron followed the gradient poorly.", "At Sr and O, a coarser mesh of k-points may change the gradient by up to a quarter, or by 0.04 × 10²¹ V/m² where it is small.", "Where the asymmetry is near 1, Vzz's sign and axis say little.", "The remaining notes are on the crystal's structure and ground state.", "The Pd ions lie on a symmetry axis and, by a rough count from the net moment, may have their d level partly filled. Uniform strains that split it led to no clearly lower state, but no run started from a Jahn–Teller distortion that alternates from ion to ion. So r²SCAN could have missed a gap that needs such a distortion, or an order of the orbitals or charges."]}, "run_times": {"this_property": ["r²SCAN single point with electric field gradients, 2 runs (9 atoms, spin-polarised): 49 s (12×12×12 k-mesh) and 90 s (3,840 k-points) on 16 vCPUs (AMD EPYC).", "r²SCAN single point (9 atoms, 10×10×10 k-mesh, spin-polarised): 40 s on 16 vCPUs (AMD EPYC).", "Together these used 48 vCPU-minutes."]}}